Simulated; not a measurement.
{"formula": "SrZrSi2O7", "space_group": "P2_1/c", "property": "dielectric response", "method": {"name": "r²SCAN perturbation theory, at 0 K", "program": "dft", "known_error": "In our tests against measurements, in r²SCAN, electronic permittivities under 5, in transition metals' compounds, were typically 10% off (4 crystals), and static ones under 20 were 4% off (85, mostly measured at room temperature)."}, "notes": ["The indices and the reflectance, at normal incidence, hold well below the gap and above the vibrations, and the polarisability is by Clausius and Mossotti's relation. A single permittivity is a mean over directions, and the single index and the reflectance follow from the mean electronic permittivity. The principal indices are listed lowest first, and the birefringence is their spread.", "Tensors have x along a and y in the plane of a and b, and a Born tensor is that of the atom at its site's listed position, with a row for each direction of the field. An element's sites are numbered in the structure's order.", "The listed frequencies are harmonic, at Γ and transverse, with each degenerate set given once. Stability away from Γ wasn't calculated.", "The remaining notes are on the crystal's structure and ground state.", "The gap in r²SCAN is typically 20 to 30% too narrow, by our tests."], "values": {"static_permittivity": 10.6, "electronic_permittivity": 3.08, "ionic_permittivity": 7.56, "refractive_index": 1.75, "principal_refractive_indices": [1.749, 1.754, 1.758], "birefringence": 0.009, "reflectance_below_the_gap": 0.075, "electronic_polarisability_Å3_per_formula_unit": 14.4, "static_permittivity_tensor": [[10.4, 0, 0.09], [0, 12.0, 0], [0.09, 0, 9.54]], "electronic_permittivity_tensor": [[3.07, 0, -0.01], [0, 3.08, 0], [-0.01, 0, 3.08]], "born_charges_e": [{"site": "Sr", "mean": 2.52, "tensor": [[2.67, 0.07, -0.18], [0.02, 2.62, 0.07], [-0.08, 0.15, 2.28]]}, {"site": "Zr", "mean": 5.18, "tensor": [[5.2, 0.09, -0.04], [-0.01, 5.14, -0.56], [0.16, 0.4, 5.19]]}, {"site": "Si1", "mean": 3.34, "tensor": [[3.14, 0.51, 0.19], [0.37, 3.25, -0.35], [-0.02, -0.09, 3.61]]}, {"site": "Si2", "mean": 3.52, "tensor": [[3.45, 0.48, -0.01], [0.3, 3.37, -0.38], [-0.18, -0.05, 3.75]]}, {"site": "O1", "mean": -2.13, "tensor": [[-2.75, -0.75, -0.88], [-0.65, -1.7, -0.63], [-0.76, -0.57, -1.95]]}, {"site": "O2", "mean": -2.06, "tensor": [[-1.94, 0.28, 0.33], [0.29, -2.26, -0.74], [0.36, -0.5, -1.98]]}, {"site": "O3", "mean": -2.07, "tensor": [[-1.17, -0.11, 0.26], [-0.14, -2.36, 0.7], [0.3, 0.71, -2.67]]}, {"site": "O4", "mean": -2.11, "tensor": [[-1.2, 0.06, -0.18], [-0.05, -2.32, -0.59], [-0.24, -0.75, -2.8]]}, {"site": "O5", "mean": -2.19, "tensor": [[-2.32, -1.05, 1.0], [-0.97, -2.16, 0.87], [0.94, 0.71, -2.1]]}, {"site": "O6", "mean": -1.91, "tensor": [[-2.8, -0.15, -0.04], [-0.27, -1.51, -0.15], [0.02, -0.08, -1.42]]}, {"site": "O7", "mean": -2.08, "tensor": [[-2.28, 0.44, -0.45], [0.51, -2.07, 0.65], [-0.5, 0.54, -1.9]]}], "infrared_active_frequencies_cm-1": [73, 88, 97, 101, 109, 133, 140, 144, 161, 163, 167, 171, 183, 207, 219, 221, 227, 238, 240, 256, 257, 265, 273, 281, 281, 315, 318, 327, 327, 345, 368, 382, 390, 401, 429, 433, 446, 462, 470, 493, 509, 525, 529, 543, 549, 575, 605, 696, 704, 866, 869, 886, 909, 917, 917, 944, 945, 960, 977, 1004, 1010, 1073, 1105], "permittivity_that_each_adds": [0.33, 0.1, 0.43, 0.43, 0.37, 0.02, 0.12, 0.34, 0.07, 0.03, 0.0, 0.08, 0.23, 0.2, 0.27, 0.07, 0.0, 0.49, 0.05, 0.01, 0.18, 0.15, 0.0, 0.13, 1.09, 0.08, 0.51, 0.0, 0.03, 0.11, 0.02, 0.1, 0.08, 0.01, 0.13, 0.0, 0.01, 0.16, 0.0, 0.0, 0.07, 0.04, 0.02, 0.04, 0.02, 0.07, 0.0, 0.04, 0.0, 0.0, 0.03, 0.24, 0.09, 0.0, 0.07, 0.24, 0.0, 0.07, 0.01, 0.01, 0.0, 0.03, 0.0], "other_optical_frequencies_cm-1": [80, 82, 85, 86, 90, 99, 114, 123, 125, 147, 153, 155, 166, 167, 177, 189, 200, 202, 215, 217, 219, 232, 239, 258, 280, 281, 288, 300, 315, 323, 332, 356, 357, 368, 397, 401, 407, 432, 448, 464, 469, 470, 498, 506, 526, 534, 554, 563, 583, 592, 707, 722, 863, 870, 894, 923, 924, 936, 943, 951, 954, 971, 1002, 1004, 1021, 1086], "highest_polar_longitudinal_frequency_cm-1": 1118}, "structure": {"cell": {"a": 7.782, "b": 8.085, "c": 10.087, "beta": 111.87}, "sites": [["Sr", "4e", 0.2168, 0.0181, 0.2052], ["Zr", "4e", 0.2437, 0.0112, 0.7543], ["Si", "4e", 0.1754, 0.7139, 0.9599], ["Si", "4e", 0.4353, 0.2477, 0.5421], ["O", "4e", 0.0251, 0.5921, 0.8498], ["O", "4e", 0.1317, 0.5944, 0.406], ["O", "4e", 0.196, 0.7053, 0.1251], ["O", "4e", 0.3103, 0.2301, 0.8752], ["O", "4e", 0.3285, 0.1345, 0.6176], ["O", "4e", 0.3678, 0.6553, 0.9384], ["O", "4e", 0.4884, 0.079, 0.1296]], "relaxed_in": "r²SCAN", "starting_structure": "a measured one from the Crystallography Open Database"}, "ground_state": {"method": "r²SCAN", "program": "dft", "energy_above_hull_meV_per_atom": 9, "magnetic_order": "none"}, "notes_on_the_results": {"notes": ["Of the 7.56 that the ions add to the mean permittivity, 1.09 comes from the vibration at 281 cm⁻¹ (kinetic energy 48% O and 44% Zr). The lowest vibration that adds 0.1 or more is at 73 cm⁻¹ (54% Sr and 34% O), and adds 0.33. The polar vibrations' mean frequency, weighted by what each adds and taken over inverse squares, is 163 cm⁻¹.", "The lowest optical vibration's kinetic energy is 54% Sr and 34% O, and the highest one's 63% O and 37% Si.", "The structure's symmetry forbids piezoelectricity."]}, "run_times": {"this_property": ["r²SCAN DFPT Γ-point phonons, permittivity and Born charges with their ground state (44 atoms, 3×3×3 k-mesh, further k-points of its own for the field's response): 2.9 min on 16 vCPUs (AMD EPYC)."]}}